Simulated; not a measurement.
{"material": "amorphous In₆₃Ga₂₉Sn₈ oxide", "nominal_atomic_percent": {"Ga": 11.42, "In": 24.8, "O": 60.63, "Sn": 3.15}, "how_its_cells_were_made": "The learned potential PET-MAD-S 1.6 cooled 6 melts of about 100 atoms (starting temperature 3400 to 3900 K) at 75 to 230 K/ps, with its pressure corrected to DFT's, to 45% of their starting temperature, and then to 300 K in a few ps. VASP, in r²SCAN+rVV10 without spin, then relaxed each glass's atoms and volume at 0 K. Springs kept the hot anions from pairing. So fast a quench leaves more disorder than a real glass has, and the composition may really crystallise or unmix.", "cell": "Number 5 of 6. One cell's values scatter about the glass's.", "atoms_in_the_cell": {"Ga": 12, "In": 24, "O": 60, "Sn": 3}, "structure": {"method": "A learned potential's quench, last relaxed in r²SCAN+rVV10 by our DFT code.", "cubic_cell_side_angstrom": 10.833, "positions_angstrom": {"Ga": [[6.73, 2.76, 4.72], [2.68, 6.7, 0.91], [9.95, 2.45, 5.6], [10.77, 0.17, 1.69], [6.96, 4.22, 7.66], [6.87, 4.12, 10.65], [8.63, 9.42, 10.3], [8.94, 3.1, 2.68], [8.03, 7.71, 3.52], [8.77, 1.63, 10.8], [1.87, 2.45, 6.53], [4.03, 2.68, 0.69]], "In": [[0.67, 7.9, 2.92], [9.08, 10.59, 4.45], [0.36, 10.29, 7.68], [1.78, 10.51, 4.83], [7.8, 0.77, 7.72], [1.16, 4.77, 3.69], [5.87, 4.96, 2.65], [5.47, 6.69, 8.26], [2.39, 1.12, 9.73], [0.83, 2.98, 1.05], [9.4, 5.94, 0.94], [3.05, 8.45, 9.12], [5.96, 7.53, 0.79], [4.28, 7.77, 3.49], [2.29, 4.64, 8.82], [5.59, 0.09, 10.25], [8.73, 8.55, 6.91], [4.68, 1.77, 7.45], [5.68, 9.34, 6.58], [2.27, 7.55, 5.99], [5.88, 10.47, 3.1], [3.09, 10.22, 1.44], [0.09, 7.15, 9.35], [3.68, 2.19, 3.86]], "O": [[7.31, 5.72, 0.76], [2.35, 3.25, 10.41], [1.46, 0.7, 0.75], [9.19, 9.93, 8.55], [5.4, 3.83, 0.95], [4.86, 9.1, 1.9], [10.25, 9.72, 5.89], [7.99, 2.87, 1.06], [0.62, 6.52, 4.85], [6.58, 2.6, 6.66], [5.68, 0.07, 7.98], [10.28, 4.34, 2.09], [0.73, 3.86, 7.58], [7.56, 4.01, 3.58], [4.28, 6.36, 1.79], [7.48, 0.86, 9.77], [2.32, 8.55, 4.05], [5.13, 9.26, 4.66], [5.04, 3.86, 4.38], [2.08, 6.43, 9.98], [4.73, 0.94, 1.25], [0.03, 9.99, 3.21], [8.48, 7.18, 5.24], [7.93, 3.4, 9.23], [2.91, 0.36, 3.27], [10.35, 1.84, 2.34], [9.43, 7.78, 10.62], [10.38, 2.35, 10.18], [4.14, 8.12, 7.35], [1.06, 8.98, 9.16], [5.73, 1.43, 3.98], [7.8, 9.54, 3.22], [5.78, 5.35, 6.61], [10.32, 7.13, 7.36], [4.43, 1.9, 9.63], [6.86, 9.23, 10.77], [2.36, 3.72, 5.02], [9.53, 7.2, 2.6], [2.01, 9.51, 6.62], [6.92, 8.06, 7.74], [10.33, 5.18, 9.94], [9.45, 2.01, 7.33], [1.4, 6.03, 2.07], [2.01, 8.43, 1.23], [5.94, 4.84, 9.14], [8.59, 1.83, 4.45], [8.74, 4.75, 7.19], [10.24, 4.12, 4.88], [0.66, 1.51, 5.37], [3.56, 10.2, 10.11], [4.61, 7.37, 10.05], [3.36, 1.33, 5.86], [2.78, 5.92, 7.25], [3.53, 6.3, 4.7], [9.35, 10.75, 0.58], [1.46, 1.2, 7.97], [6.42, 7.0, 3.0], [3.46, 3.44, 7.43], [2.78, 3.11, 2.14], [7.61, 10.31, 6.07]], "Sn": [[9.84, 5.84, 5.88], [3.96, 4.82, 5.91], [9.86, 3.62, 8.66]]}}, "density": {"method": "The volume that VASP's r²SCAN+rVV10 gave after the learned potential's quench.", "known_error": "It was 4% from the measured density (root mean square) in 45 oxide glasses and dense films.", "g_per_cm3": 6.41}, "thermal_conductivity": {"method": "Calculated by the harmonic theory of Allen and Feldman, in r²SCAN+rVV10 without spin, by our plane-wave PAW DFT code. That relaxed the cell's atoms again at its volume, to 0.003 eV/Å, and found its force constants by perturbation theory, at 500 eV and Γ. They were interpolated to 4×4×4 wavevectors, with the long-ranged forces of the Born charges. A mode's diffusivity sums its couplings to the others by the heat flux, and we gave that sum's delta function a Gaussian's standard deviation of 1 meV, which is four spacings of the lower half of the modes. The modes have Bose–Einstein statistics, and the structure is frozen at every temperature. Anharmonicity, the long free paths of sound waves, any electrons' heat and a film's interfaces are left out.", "known_error": "It usually reads low, and it failed its check on films. For about 55 bulk oxide glasses at room temperature, it gave a median 0.8 of the measured value, and 0.65 to 1.1 for eight in ten. About a quarter of those were measured as diffusivities, which we multiplied by our own heat capacities. For 19 oxide and nitride films the median was 0.8 too, but that range was 0.5 to 1.6, and it predicted the changes between one laboratory's films no better than assuming none. In–Zn and In–Ga–Zn oxides read 0.45 to 0.75, and no oxide of Hf or Zr could be checked. Other temperatures are nearly unchecked, and the cold values can be much lower still, as Si₃N₄'s was at 100 K.", "at_300_k_w_per_m_k": 0.791, "along_x_y_and_z_at_300_k_w_per_m_k": [0.8, 0.795, 0.778], "by_temperature_w_per_m_k": {"100 K": 0.441, "150 K": 0.583, "200 K": 0.68, "250 K": 0.746, "300 K": 0.791, "400 K": 0.846, "500 K": 0.876, "600 K": 0.893}}, "dielectric_response": {"method": "Perturbation theory in r²SCAN+rVV10 by our DFT code, on a shifted 2×2×2 mesh, with the ions' part from the harmonic modes at Γ. One soft mode can dominate that part in a cell.", "known_error": "These weren't themselves checked against measurements. In 356 oxide cells both constants were a median 2% above those of a method in VASP, whose static constant erred by about 25% against measured oxides. That one was 1.6 to 1.8 times too high for five of nine films with much La or Zr, and only 0.4 to 0.6 of the four highest measured constants, those of Nb₂O₅, SrTa₂O₆, LaLuO₃ and a bismuth borate.", "electronic_dielectric_constant": 4.22, "static_dielectric_constant": 14.7, "mean_born_charges_e": {"Ga": 3.03, "In": 3.25, "O": -2.11, "Sn": 3.97}}, "notes_on_the_results": {"remarks": ["1 of the 6 melts showed Bragg peaks at first, and ended amorphous only when cooled again, faster."]}, "run_times": ["r²SCAN+rVV10 relaxation, perturbation theory with a field and Allen–Feldman sums in our DFT code (99 atoms): 612 s on 16 vCPUs (AMD EPYC)."]}